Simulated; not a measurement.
{"formula": "La2PtGa5", "space_group": "Cmcm", "property": "electric field gradients and quadrupole couplings", "method": {"name": "r²SCAN", "program": "dft", "known_error": "These runs use's own PAW data, which differ from the ground state's."}, "notes": ["The gradients are for atoms at rest. Vzz is the tensor's principal value of largest size. A coupling is the size of eQVzz/h, for the isotope's tabulated quadrupole moment Q (Stone, IAEA, INDC(NDS)-0833, 2021). A site's number counts its element's sites in the structure's order.", "Spin–orbit coupling is left out, which can move the gradients at and beside Pt. In our tests it moved some heavy elements' by next to nothing, and Bi's in Bi₂Se₃ by over half.", "We haven't compared a gradient at Pt with measurement, so the known error doesn't cover it."], "values": {"sites": {"La1": {"Vzz_1e21_V_per_m2": 7.07, "asymmetry": 0.76, "isotope": "139La", "quadrupole_coupling_size_MHz": 35.2, "highest_NQR_line_MHz": 7.09}, "La2": {"Vzz_1e21_V_per_m2": -6.77, "asymmetry": 0.3, "isotope": "139La", "quadrupole_coupling_size_MHz": 33.7, "highest_NQR_line_MHz": 7.16}, "Pt": {"Vzz_1e21_V_per_m2": 40.1, "asymmetry": 0.38, "Vzz_axis": "along a"}, "Ga1": {"Vzz_1e21_V_per_m2": 6.9, "asymmetry": 0.45, "isotope": "69Ga", "quadrupole_coupling_size_MHz": 28.5, "highest_NQR_line_MHz": 14.7}, "Ga2": {"Vzz_1e21_V_per_m2": 8.37, "asymmetry": 0.57, "isotope": "69Ga", "quadrupole_coupling_size_MHz": 34.6, "highest_NQR_line_MHz": 18.2}, "Ga3": {"Vzz_1e21_V_per_m2": 4.39, "asymmetry": 0.58, "isotope": "69Ga", "quadrupole_coupling_size_MHz": 18.2, "highest_NQR_line_MHz": 9.58}}}, "structure": {"cell": {"a": 4.25, "b": 17.91, "c": 9.024}, "sites": [["La", "4a", 0, 0, 0], ["La", "4c", 0, 0.2047, 0.25], ["Pt", "4c", 0, 0.5664, 0.25], ["Ga", "4c", 0, 0.4254, 0.25], ["Ga", "8f", 0, 0.1792, 0.6115], ["Ga", "8f", 0, 0.3603, 0.513]], "relaxed_in": "r²SCAN", "starting_structure": "a calculated one from the Alexandria database"}, "ground_state": {"method": "r²SCAN", "program": "dft", "energy_above_hull_meV_per_atom": 88, "magnetic_order": "none"}, "notes_on_the_results": {"notes": ["By Löwdin's projections in the DFT code, Pt's d orbitals hold 9.01 electrons, and dxy + dx²−y² − (dxz + dyz)/2 − dz² is −0.09, with z along the axis of Vzz. These counts move charge from anions to cations, so they compare only between sites with like neighbours, and to about 0.03 electron. A positive imbalance makes Vzz more positive, but uneven p orbitals, which aren't counted, often outweigh it.", "The gradient at Pt is what is left of large parts that cancel.", "At La1, La2, Ga1, Ga2 and Ga3, a coarser mesh of k-points may change the gradient by up to a quarter, or by 0.04 × 10²¹ V/m² where it is small."]}, "run_times": {"this_property": ["r²SCAN single point with electric field gradients (16 atoms, 600 k-points): 3.1 min on 4 vCPUs (Intel Xeon).", "r²SCAN single point with electric field gradients on a coarser k-mesh as a check (16 atoms, 270 k-points): 2.1 min on 4 vCPUs (Intel Xeon).", "r²SCAN single point (16 atoms, 270 k-points): 21 s on 16 vCPUs (AMD EPYC).", "Together these used 26 vCPU-minutes."]}}